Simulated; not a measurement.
{"formula": "WB2", "space_group": "P6_3/mmc", "property": "Raman spectrum", "method": {"name": "harmonic modes at Γ, from force constants by perturbation theory in r²SCAN", "program": "The DFT code, with our own scripts for the modes and their symmetries", "known_error": "In our tests on 8 metals, half of 23 measured Raman lines were met within 2.1%, but three were 13 to 15% off."}, "notes": ["Only a few kinds of bond are examined in naming a mode's motion, so it may also stretch others.", "The lines' areas aren't calculated.", "The k-points can move a metal's low modes far: in our tests a denser mesh raised one by half in one metal, and made a large imaginary one real in another.", "The values leave out spin–orbit coupling.", "The remaining notes are on the crystal's structure and ground state.", "A real form can lie above another if it is made at high pressure or temperature. DFT can also misrank two forms, as r²SCAN puts rutile above anatase, and hcp Co above bcc."], "caution": "Some of these results are doubtful; see the notes after them.", "structure": {"cell": {"a": 3.01, "c": 13.971}, "sites": [["W", "4f", "1/3", "2/3", 0.6354], ["B", "2b", 0, 0, 0.25], ["B", "2c", "1/3", "2/3", 0.25], ["B", "4f", "1/3", "2/3", 0.0232]], "relaxed_in": "r²SCAN", "starting_structure": "a measured one from the Crystallography Open Database"}, "values": {"lines_allowed_by_symmetry": 8, "strongest_line_cm-1": null, "strongest_line_percent_of_area": null, "strongest_line_efficiency_1e-9_per_cm_per_sr": null, "total_efficiency_1e-9_per_cm_per_sr": null, "lines": [{"frequency_cm-1": 94, "symmetry": "E2g", "kinetic_energy_and_motion": "W 94%"}, {"frequency_cm-1": 137, "symmetry": "E1g", "kinetic_energy_and_motion": "W 100%"}, {"frequency_cm-1": 205, "symmetry": "A1g", "kinetic_energy_and_motion": "W 100%"}, {"frequency_cm-1": 447, "symmetry": "E2g", "kinetic_energy_and_motion": "B 94%"}, {"frequency_cm-1": 620, "symmetry": "E1g", "kinetic_energy_and_motion": "B 100%; stretches B–B"}, {"frequency_cm-1": 634, "symmetry": "E2g", "kinetic_energy_and_motion": "B 100%; stretches B–B"}, {"frequency_cm-1": 720, "symmetry": "A1g", "kinetic_energy_and_motion": "B 100%"}, {"frequency_cm-1": 914, "symmetry": "E2g", "kinetic_energy_and_motion": "B 100%; stretches B–B"}], "optical_modes_by_where_symmetry_allows_them": {"Raman": "2A1g + 2E1g + 4E2g", "infrared": "3A2u + 3E1u", "neither Raman nor infrared": "4B1g + 2B2u + 2E2u"}}, "ground_state": {"method": "r²SCAN", "program": "dft", "energy_above_hull_meV_per_atom": 34, "magnetic_order": "none"}, "notes_on_the_results": {"notes": ["In r²SCAN the crystal has no gap, so any laser would be in resonance.", "A separate calculation of its harmonic spectrum, by frozen waves, found no imaginary mode at its own wavevectors.", "The remaining notes are on the crystal's structure and ground state.", "The crystal lies 34 meV per atom above another structure of this formula, one from our own calculations in space group P6_3/mmc too but with its atoms arranged differently."]}, "run_times": {"this_property": ["r²SCAN DFPT Γ-point phonons with their ground state (12 atoms, 1,024 k-points): 3.2 min on 16 vCPUs (AMD EPYC)."]}}